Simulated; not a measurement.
{"formula": "Nb3Si", "space_group": "Pm-3n", "property": "surface energy and work function", "of": {"face": "(1 0 0)", "termination": "half a plane of Nb, with Nb2Si at 1.27 Å beneath it as cut"}, "method": {"name": "r²SCAN on a slab", "program": "dft", "known_error": "In our r²SCAN tests, work functions were 0.2 eV too low on average and up to 0.7 (37 faces of 16 crystals), and five elements' mean surface energies within 21% of measurement; compounds' are untested."}, "notes": ["The surface stress is rough: in our test on one face of a metal, it went from 0.8 to 1.9 N/m with the mesh and the thickness.", "The cut leaves half of one plane on each side, and a face that ends in a whole plane can have very different values.", "The cut breaks 34.6 Nb–Nb (2.55 to 3.12 Å) and 23.1 Nb–Si (2.85 Å) bonds per nm², for the two new faces together.", "The slab is bare and stoichiometric. A learned potential (PET-OMat) chose its cut and starting positions, from which r²SCAN relaxed it. A reconstruction may have been missed, and no other thickness was tried.", "The remaining notes are on the crystal's structure and ground state.", "A real form can lie above another if it is made at high pressure or temperature. DFT can also misrank two forms, as r²SCAN puts rutile above anatase, and hcp Co above bcc."], "caution": "The crystal's structure or ground state is in some doubt; see the notes after the results.", "structure": {"cell": {"a": 5.098}, "sites": [["Nb", "6c", 0.25, 0, 0.5], ["Si", "2a", 0, 0, 0]], "relaxed_in": "r²SCAN", "starting_structure": "a calculated one from the Materials Project", "slab": {"atoms": 48, "thickness_A": 15.3, "surface_cell": {"a": 7.21, "b": 7.21, "gamma": 90.0}}}, "values": {"surface_energy_J_per_m2": 2.3, "work_function_eV": 3.72, "tensile_surface_stress_averaged_over_directions_N_per_m": 2.4, "outer_atoms_move_out_from_slab_middle_A": {"Nb": -0.08}}, "ground_state": {"method": "r²SCAN", "program": "dft", "energy_above_hull_meV_per_atom": 84, "magnetic_order": "none"}, "notes_on_the_results": {"notes": ["Another cut of this face gives 2.28 J/m², as the mean of its two sides.", "Another cut of this face gives 2.27 J/m², as the mean of its two sides.", "The remaining notes are on the crystal's structure and ground state.", "Another structure of this formula, a measured one (COD 2106741) in space group P4_2/n, lies 74 meV per atom below the crystal."]}, "run_times": {"this_property": ["The learned potential PET-OMat, first guess at the structure, which DFT may not use (8 atoms): 10 s on 4 vCPUs (AMD EPYC).", "The learned potential PET-OMat, screening and relaxations of candidate slabs, 3 runs (at most 112 atoms): from 40 s (1 face) to 73 s (8 faces) on 16 vCPUs (AMD EPYC), summing to 2.7 min.", "r²SCAN relaxation in a fixed cell, 3 runs (cell with vacuum): from 24 s (40 atoms, 25 k-points, 7 steps) to 1.8 min (48 atoms, 24 k-points, 5 steps) on 16 vCPUs (AMD EPYC), summing to 2.7 min.", "r²SCAN relaxation in a fixed cell (24 atoms, 64 k-points, cell with vacuum, 6 steps): 2.1 min on 4 vCPUs (Intel Xeon 6975P-C).", "r²SCAN relaxation in a fixed cell, 2 runs (cell with vacuum): 4 s (24 atoms, 40 k-points, 5 steps) and 7 s (48 atoms, 32 k-points, 8 steps) on one H100 GPU.", "r²SCAN single point, 7 runs: from 24 s (8 atoms, 1,573 k-points) to 89 s (8 atoms, 1,792 k-points) on 4 vCPUs, summing to 7.5 min.", "r²SCAN single point, 5 runs: from 16 s (16 atoms, 832 k-points) to 1.9 min (48 atoms, 44 k-points, cell with vacuum) on 16 vCPUs, summing to 5.1 min.", "Together these used 3.4 vCPU-hours and 11 s of an H100.", "These runs were for 6 cuts of its faces together."]}}